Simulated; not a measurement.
{"film": "amorphous Ga–Zn oxide (Ga:Zn = 1:2)", "defect": "an oxygen vacancy", "method": "Plane-wave PAW DFT in VASP 6.6.1, with the potentials In_d, Ga_d_GW, Zn, O and H, at 450 eV, in a periodic amorphous cell of about 72 metal atoms, made self-consistent at the one k-point (¼, ¼, ¼). Each run begins with a rough one in PBEsol, which in a charged cell gives a BRMIX warning, as it starts from neutral atoms. Every run is a single point at a structure that r²SCAN relaxed in our DFT code, in a cell that a learned potential had quenched. A defect's structure is a minimum from a search about one site. It needn't be the lowest there, nor its charge the stable one. The cell has one defect for about 100 O, and a uniform background cancels any charge. Its O are matched to the perfect film's by the least movement, which also names any vacant site, and a distance from the defect is from the nearest of that site and its H. The O K edge is the absorption of X-rays by one O's 1s electron, in the dipole approximation, as the mean of three polarisations. The cell is made self-consistent, without spin, with a whole 1s electron or half of one taken from that O and from the cell, in the meta-GGA r²SCAN or LAK. With that density held, the empty levels are found at four special k-points. A line's energy is its level, plus the cost in total energy of the whole hole in the same functional, plus one constant for each method, which puts crystalline ZnO's highest peak at 537.6 eV, the median of seven published spectra, which span 1.1 eV. Lines are Gaussians, 1 eV wide at half height, and there are no vibrations or excitations of a second electron. Everything is for 528 to 548 eV. The edge is where the cross-section first reaches 0.25 Mb, the mean energy is weighted by it, and a peak is a maximum that stands out by 3% of the highest. An initial-state shift is the depth of r²SCAN's 1s level with no hole, less the mean in the perfect cell. For that, the levels of the half of the atoms that lie furthest from the defect are aligned with the perfect cell's. The O is the hydroxyl's, or at a vacancy the one within 4 Å whose level the vacancy changes most, up or down. It's compared with the O at the same site of the perfect film. A film's spectrum would be the mean over all its O. The initial-state shifts aren't corrected for the charged defect's periodic images or background. In, Ga and Zn count as bonded to O within 2.65, 2.35 and 2.5 Å, and to H within 2.45, 2.2 and 2.25, and H to O within 1.3.", "film's_making": "The film is modelled by 7 cubic, periodic and stoichiometric cells of 156 atoms, with no surface and no hydrogen of their own. A learned potential cooled each from a melt, at 30 K/ps from 1,900 to 700 K, at no pressure. Most compositions were cooled more slowly, but those like this one then tend to crystallise. 1 more of this film's cells was dropped for beginning to crystallise. r²SCAN relaxed the cells to zero pressure, though a cube keeps a shear stress of about 1 GPa, and aged them: it put a vacancy (neutral, and +2) or a proton at each O, or a hydride beside each metal atom, relaxed, undid that and relaxed again, and kept any form that was over 0.04 eV lower with no O–O or metal–metal bond. A wider search can still find lower ones. A sputtered or ALD film isn't made so, and its structure may differ.", "known_errors": "At three sites in r²SCAN with a whole hole, a 3×3×3 mesh in place of the four k-points changed the cross-section by 1% on average, and moved the edge and peaks by at most 0.1 eV, though a faint peak can come or go. No larger cell was tried, and no second code has repeated a spectrum.", "lab_check": "Six measured peaks of crystalline β-Ga₂O₃, In₂O₃ and Mg(OH)₂ were compared with our nearest ones. On the scale that we had fixed beforehand, from the highest peaks of ZnO and MgO, r²SCAN's with a whole hole were 1.0 eV off on average, or 30% of the peaks' spacing, which misses our bar of 15%. That matched different peaks of MgO, so after seeing the spectra we set the scale here on ZnO alone. On it the miss is 0.5 eV (15%) with a whole hole in either functional, which is no fresh test. Half a hole does as well on the oxides, but gives no separate first peak in the hydroxide. The heights weren't checked, and we found no measured spectrum of a film like these or of a defect.", "series": "O K edges: oxygen vacancies in amorphous Ga–Zn oxide (Ga:Zn = 1:2)", "cell": {"name": "cell 2, site 108", "atoms_with_no_defect": "Ga24 Zn48 O84", "side_Å": 12.45, "film's_density_g/cm³": 5.14}, "charge": "+2", "metals_about_the_vacant_site_in_the_perfect_film": "Ga2Zn2", "atoms_within_4_Å_of_the_defect_or_described_below,_by_their_numbers_in_this_cell,_xyz_in_Å": "the vacant site: 0.00 0.00 0.00; Ga 17: 1.07 1.64 -0.61; O 135: -0.62 1.54 -1.57; O 118: 2.25 0.23 -0.31; Zn 33: -2.17 -1.06 0.11; O 97: -1.24 -1.46 1.89; Zn 52: 0.51 -2.46 -1.19; O 88: -2.78 0.96 0.32; Ga 22: 0.21 -0.37 2.93; O 132: -0.49 1.34 2.60; O 145: -1.43 -2.34 -1.38; O 131: 0.98 -2.86 0.62; O 112: 1.34 2.78 0.89; O 90: 1.86 -0.80 2.57; O 106: 1.50 -1.51 -2.54; Zn 34: -2.00 2.37 1.41; Zn 48: 3.22 0.08 1.40; Zn 68: -2.49 2.05 -1.45; Ga 6: 3.00 -0.64 -1.77; Ga 11: -0.56 -3.26 1.48; O 146: 1.74 2.31 -2.19; Ga 19: 0.18 2.26 -3.14; Ga 15: 0.89 2.61 2.77", "about_this_form": ["The film doesn't go back once this defect is undone, so its changes include a lasting rearrangement."], "O": "atom 97", "is": "the most changed O within 4 Å", "neighbours_(and_how_many_O_each_metal_has)": "Ga at 1.93 Å (4 O), Ga at 1.97 Å (4 O), Zn at 2.05 Å (4 O), Ga at 2.08 Å (4 O)", "from_the_defect_Å": 2.69, "in_the_perfect_film": "Ga at 1.84 Å (4 O), Ga at 1.89 Å (4 O), Ga at 1.90 Å (4 O)", "moved_from_there_Å": 0.21, "initial-state_shift_in_r²SCAN_eV": 1.26, "of_which_the_change_from_the_perfect_film_eV": 0.87, "absorption_in_the_perfect_film": {"cross-section_in_Mb_at_every_0.5_eV_from_528_eV": {"r²SCAN, whole hole": "0.00 0.00 0.00 0.00 0.00 0.00 0.00 0.01 0.03 0.10 0.20 0.34 0.57 0.94 1.19 1.17 1.01 1.00 1.15 1.29 1.28 1.17 0.94 0.65 0.47 0.42 0.42 0.40 0.38 0.35 0.32 0.30 0.27 0.26 0.28 0.30 0.31 0.34 0.36 0.37 0.38", "r²SCAN, half a hole": "0.00 0.00 0.00 0.00 0.00 0.00 0.00 0.02 0.06 0.11 0.17 0.24 0.41 0.67 0.90 0.98 0.93 0.98 1.17 1.38 1.51 1.61 1.45 1.02 0.75 0.70 0.67 0.62 0.54 0.47 0.41 0.36 0.34 0.34 0.35 0.36 0.38 0.39 0.40 0.42 0.42", "LAK, whole hole": "0.00 0.00 0.00 0.00 0.00 0.00 0.00 0.01 0.04 0.10 0.20 0.33 0.56 0.93 1.16 1.15 1.01 1.04 1.15 1.22 1.20 1.11 0.91 0.63 0.44 0.39 0.39 0.39 0.37 0.34 0.31 0.28 0.26 0.26 0.28 0.30 0.32 0.34 0.35 0.37 0.38"}, "peaks_in_eV_(and_Mb)": {"r²SCAN, whole hole": "535.2 (1.21), 537.7 (1.30)", "r²SCAN, half a hole": "535.4 (0.98), 538.5 (1.61)", "LAK, whole hole": "535.2 (1.18), 537.6 (1.22)"}, "edge_eV": {"r²SCAN, whole hole": 533.19, "r²SCAN, half a hole": 533.54, "LAK, whole hole": 533.21}, "mean_energy_eV": {"r²SCAN, whole hole": 538.77, "r²SCAN, half a hole": 539.3, "LAK, whole hole": 538.77}}, "absorption_with_the_defect": {"cross-section_in_Mb_at_every_0.5_eV_from_528_eV": {"r²SCAN, whole hole": "0.00 0.00 0.00 0.00 0.00 0.00 0.00 0.00 0.01 0.06 0.23 0.50 0.89 1.38 1.48 1.18 1.01 0.99 1.15 1.20 1.04 0.92 0.83 0.63 0.49 0.43 0.37 0.30 0.27 0.28 0.29 0.27 0.25 0.27 0.34 0.41 0.41 0.36 0.31 0.31 0.34", "r²SCAN, half a hole": "0.00 0.00 0.00 0.00 0.00 0.00 0.00 0.01 0.04 0.12 0.23 0.38 0.68 1.09 1.28 1.18 1.03 1.09 1.39 1.51 1.36 1.32 1.21 0.96 0.80 0.65 0.49 0.41 0.39 0.39 0.36 0.30 0.29 0.35 0.45 0.50 0.45 0.39 0.37 0.38 0.38", "LAK, whole hole": "0.00 0.00 0.00 0.00 0.00 0.00 0.00 0.00 0.02 0.08 0.28 0.55 0.95 1.36 1.37 1.10 0.97 0.99 1.13 1.14 0.98 0.88 0.79 0.61 0.49 0.42 0.35 0.28 0.26 0.27 0.28 0.27 0.25 0.27 0.34 0.40 0.40 0.35 0.30 0.30 0.32"}, "peaks_in_eV_(and_Mb)": {"r²SCAN, whole hole": "534.8 (1.51), 537.3 (1.21), 545.8 (0.42)", "r²SCAN, half a hole": "535.0 (1.28), 537.4 (1.52), 545.5 (0.50)", "LAK, whole hole": "534.7 (1.43), 537.2 (1.17), 545.8 (0.41)"}, "edge_eV": {"r²SCAN, whole hole": 533.05, "r²SCAN, half a hole": 533.07, "LAK, whole hole": 532.95}, "mean_energy_eV": {"r²SCAN, whole hole": 538.51, "r²SCAN, half a hole": 538.91, "LAK, whole hole": 538.46}}, "change_from_the_perfect_film_eV": {"edge": {"r²SCAN, whole hole": -0.14, "r²SCAN, half a hole": -0.46, "LAK, whole hole": -0.26}, "mean energy": {"r²SCAN, whole hole": -0.27, "r²SCAN, half a hole": -0.39, "LAK, whole hole": -0.31}}, "run_times": ["r²SCAN ground state, with core levels and field gradients, in VASP, 2 runs (155 to 156 atoms): 365 to 499 s each on 16 vCPUs (Intel Xeon).", "r²SCAN single point with a core hole, and its absorption at that density, in VASP, 2 runs (155 to 156 atoms): 978 to 1,499 s each on 16 vCPUs (AMD EPYC).", "r²SCAN single point with half a core hole, and its absorption at that density, in VASP, 2 runs (155 to 156 atoms): 1,377 to 1,577 s each on 16 vCPUs (AMD EPYC, Intel Xeon).", "LAK single point with a core hole, and its absorption at that density, in VASP, 2 runs (155 to 156 atoms): 1,706 to 2,163 s each on 16 vCPUs (AMD EPYC, Intel Xeon).", "LAK ground state, with core levels and field gradients, in VASP, 2 runs (155 to 156 atoms): 324 to 372 s each on 16 vCPUs (Intel Xeon)."]}